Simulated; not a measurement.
{"material": "amorphous Si₀.₉Y₀.₁O₁.₉₅ on 4H-SiC", "family": "amorphous insulators on GaN and silicon carbide", "design": {"channel": "4H-SiC", "host": "Si", "guest": "Y", "share": 0.1, "nitrogen": 0}, "what": "one cell of amorphous Si₀.₉Y₀.₁O₁.₉₅", "formula": "Y4O76Si35", "method": "Quenched from the melt with the learned potential PET-MAD, which also gave the vibrations, and relaxed with its cell in r²SCAN (our DFT code). The gap with vibrations is from one snapshot, so its difference from the gap at rest is noisy. A gap is at Γ. It passes over one filled level for every 20 anions, and up to as many empty ones that are spread over fewer than ten atoms. The optical permittivity is from r²SCAN in VASP.", "check_against_measurements": {"summary": "Barriers for holes were compared with 18 photoemission values from three groups, mostly of simple oxides on GaN. A change of insulator within one group's values was 0.63 eV off, against 1.03 eV for predicting no change, but among the metal oxides alone it was hardly better than predicting no change. Barriers for electrons failed the same check (1.6 eV off, no better than no change), and oxynitrides, the interface's own dipole and the other properties are unchecked.", "properties": {"barrier for holes": {"bar": "missed, with an error in a change of 0.63 eV, where 0.5 was allowed and predicting no change gives 1.03", "least_change_taken_as_resolved": "0.65 eV"}}, "failed": {"barrier for electrons": "an error in a change of 1.63 eV, against a bar of 0.50 and 1.60 for predicting no change"}}, "known_limit": "Against 12 measured cases on GaN and SiC, ten of this method's conduction edges were within about 0.8 eV, as often high as low. MgO's was about 3 eV too low, and that of an oxide of Al and Ti 1.5 eV too high. So a change in the barrier for electrons between insulators was no better than predicting none.", "caveats": ["By our own rule, a cell is partly crystallised if its cations' strongest Bragg peak is over half a perfect crystal's. Glassy ones have 0.15 to 0.4 of it, and some lie between.", "The hybrid's gaps of these glasses can miss those of real films by about 2 eV either way. Silica's is 9.9 eV against a measured 8.9 (Afanas'ev and Stesmans, 2000), and MgO's barriers on GaN are 2.3 eV for holes and 0.1 for electrons, against a measured 1.2 and 2.8 (Supardan and colleagues, 2019)."], "quench_ps": 13.8, "partly_crystallised": false, "density_g_cm3": 2.587, "optical_permittivity_zz": 2.342, "gap_ev": {"r2scan": 5.519, "hse06": 6.617, "dielectric_dependent_pbe0": 9.175, "dielectric_dependent_pbe0_with_vibrations": 8.866}, "cations": {"Si": {"anions_around": 4.0, "median_bond_angstrom": 1.618}, "Y": {"anions_around": 7.0, "median_bond_angstrom": 2.378}}, "largest_force_left_ev_angstrom": 0.031, "structure_from_learned_potential": {"lattice_angstrom": [[11.855, 0.0, 0.0], [0.0, 11.855, 0.0], [0.0, 0.0, 11.855]], "sites_fractional": [["O", 0.1803, 0.8233, 0.5208], ["Si", 0.2383, 0.0245, 0.7788], ["O", 0.5485, 0.2609, 0.9866], ["O", 0.1045, 0.0506, 0.773], ["Si", 0.0675, 0.4257, 0.8151], ["O", 0.1175, 0.5201, 0.8936], ["Y", 0.2042, 0.5908, 0.0311], ["O", 0.7383, 0.7124, 0.5087], ["Si", 0.8837, 0.2628, 0.8998], ["O", 0.7641, 0.5584, 0.9188], ["O", 0.3846, 0.8139, 0.0139], ["Si", 0.7609, 0.5414, 0.0555], ["O", 0.2951, 0.249, 0.4507], ["Si", 0.6934, 0.9414, 0.0159], ["O", 0.935, 0.2255, 0.0241], ["O", 0.7452, 0.9729, 0.894], ["Si", 0.0239, 0.6851, 0.2556], ["Si", 0.617, 0.3136, 0.8775], ["O", 0.4918, 0.2471, 0.5658], ["Y", 0.202, 0.4974, 0.3001], ["O", 0.2056, 0.6092, 0.46], ["O", 0.5847, 0.2386, 0.768], ["O", 0.5964, 0.8498, 0.0003], ["O", 0.648, 0.48, 0.0945], ["O", 0.7408, 0.9132, 0.6754], ["Si", 0.9834, 0.0403, 0.8323], ["O", 0.4263, 0.6888, 0.5407], ["O", 0.0923, 0.408, 0.4111], ["Si", 0.1793, 0.1729, 0.4779], ["O", 0.6181, 0.0771, 0.6088], ["O", 0.8621, 0.5388, 0.5663], ["Si", 0.6987, 0.8051, 0.4169], ["O", 0.0448, 0.6716, 0.596], ["O", 0.9609, 0.5616, 0.2654], ["O", 0.3644, 0.3209, 0.2204], ["O", 0.231, 0.9451, 0.1081], ["O", 0.5635, 0.4383, 0.8647], ["Si", 0.813, 0.7781, 0.173], ["Y", 0.3198, 0.5684, 0.6098], ["O", 0.0527, 0.4701, 0.683], ["O", 0.5224, 0.5702, 0.3253], ["Si", 0.4393, 0.6507, 0.247], ["Si", 0.5046, 0.7535, 0.0194], ["O", 0.2661, 0.1158, 0.249], ["Si", 0.0245, 0.1256, 0.0537], ["Si", 0.0046, 0.3115, 0.3798], ["O", 0.7258, 0.9311, 0.4601], ["O", 0.6381, 0.5148, 0.5117], ["O", 0.8743, 0.4681, 0.0867], ["O", 0.9477, 0.373, 0.8549], ["O", 0.5244, 0.6549, 0.9266], ["Si", 0.9681, 0.5724, 0.6483], ["O", 0.5831, 0.3663, 0.3565], ["O", 0.1484, 0.6592, 0.2092], ["Si", 0.7866, 0.6338, 0.8101], ["Si", 0.2228, 0.2559, 0.7086], ["O", 0.2776, 0.9482, 0.673], ["O", 0.5645, 0.8017, 0.4034], ["O", 0.0779, 0.1938, 0.3908], ["O", 0.1617, 0.1544, 0.0425], ["Si", 0.4367, 0.7827, 0.4444], ["Si", 0.4658, 0.5384, 0.8786], ["O", 0.4412, 0.1318, 0.1232], ["Si", 0.3812, 0.3143, 0.5333], ["Si", 0.1154, 0.7095, 0.4851], ["O", 0.1805, 0.7627, 0.9768], ["O", 0.1551, 0.3195, 0.8045], ["O", 0.3824, 0.9021, 0.4817], ["O", 0.3998, 0.5605, 0.7647], ["O", 0.6231, 0.2415, 0.1861], ["O", 0.9141, 0.6176, 0.7649], ["O", 0.3536, 0.5581, 0.1936], ["O", 0.4819, 0.1675, 0.3342], ["Si", 0.7919, 0.2163, 0.4961], ["Si", 0.1852, 0.0659, 0.1498], ["O", 0.2115, 0.0416, 0.4804], ["O", 0.5157, 0.701, 0.1467], ["O", 0.3101, 0.35, 0.6466], ["O", 0.9958, 0.0235, 0.967], ["O", 0.8286, 0.0962, 0.5523], ["Si", 0.2597, 0.8686, 0.996], ["O", 0.8957, 0.2939, 0.4627], ["Si", 0.5671, 0.1659, 0.0852], ["Si", 0.7294, 0.0028, 0.5746], ["O", 0.7029, 0.6029, 0.7045], ["Si", 0.7967, 0.8922, 0.7969], ["O", 0.9516, 0.336, 0.2547], ["Si", 0.7349, 0.592, 0.5716], ["O", 0.381, 0.4975, 0.9795], ["O", 0.7741, 0.7662, 0.8395], ["O", 0.7501, 0.2956, 0.9031], ["O", 0.1449, 0.2136, 0.6044], ["Si", 0.2619, 0.9298, 0.5391], ["O", 0.2946, 0.1509, 0.76], ["O", 0.1035, 0.4526, 0.1402], ["Si", 0.3823, 0.1874, 0.2368], ["O", 0.7081, 0.1867, 0.3889], ["O", 0.7106, 0.2784, 0.5889], ["O", 0.7675, 0.668, 0.1085], ["O", 0.0467, 0.0678, 0.1788], ["Y", 0.4806, 0.4257, 0.1181], ["O", 0.4208, 0.4418, 0.4852], ["O", 0.783, 0.8934, 0.1056], ["Si", 0.5451, 0.4781, 0.4217], ["O", 0.9489, 0.7709, 0.1815], ["O", 0.0303, 0.735, 0.3831], ["Si", 0.9721, 0.4513, 0.1804], ["O", 0.9087, 0.1558, 0.8155], ["O", 0.9267, 0.9284, 0.7806], ["O", 0.2714, 0.9601, 0.8924], ["Si", 0.6012, 0.2353, 0.3218], ["O", 0.3764, 0.7403, 0.3264], ["O", 0.7585, 0.7831, 0.298], ["Si", 0.602, 0.2094, 0.6371], ["O", 0.6445, 0.0614, 0.0579]]}, "structure_after_r2scan": {"lattice_angstrom": [[11.66, 0.173, -0.082], [0.173, 11.777, 0.12], [-0.082, 0.12, 11.943]], "sites_fractional": [["O", 0.1711, 0.819, 0.5335], ["Si", 0.2436, 0.018, 0.7805], ["O", 0.5643, 0.2726, 0.9854], ["O", 0.1065, 0.0424, 0.7728], ["Si", 0.0813, 0.432, 0.8166], ["O", 0.1237, 0.5247, 0.8984], ["Y", 0.2013, 0.6116, 0.0309], ["O", 0.7394, 0.7006, 0.4987], ["Si", 0.8934, 0.2697, 0.8948], ["O", 0.7596, 0.5535, 0.9169], ["O", 0.354, 0.7723, 0.0119], ["Si", 0.7514, 0.5393, 0.0532], ["O", 0.3034, 0.2334, 0.4574], ["Si", 0.6627, 0.9398, 0.003], ["O", 0.9449, 0.2343, 0.0209], ["O", 0.7201, 0.9724, 0.8844], ["Si", 0.0184, 0.6934, 0.2511], ["Si", 0.6226, 0.3174, 0.8698], ["O", 0.5061, 0.2427, 0.5649], ["Y", 0.2073, 0.4962, 0.2986], ["O", 0.1986, 0.6108, 0.4599], ["O", 0.5907, 0.2304, 0.771], ["O", 0.5587, 0.8566, 0.9829], ["O", 0.6363, 0.4786, 0.0896], ["O", 0.7581, 0.8978, 0.6722], ["Si", 0.9881, 0.0391, 0.8398], ["O", 0.4292, 0.6736, 0.5307], ["O", 0.0985, 0.4085, 0.4123], ["Si", 0.1806, 0.1698, 0.4852], ["O", 0.6312, 0.068, 0.6147], ["O", 0.8584, 0.5233, 0.5758], ["Si", 0.6977, 0.8016, 0.4126], ["O", 0.0214, 0.6751, 0.5823], ["O", 0.9559, 0.5702, 0.2655], ["O", 0.3446, 0.3443, 0.2529], ["O", 0.2477, 0.9479, 0.1121], ["O", 0.5602, 0.4392, 0.8445], ["Si", 0.7985, 0.7772, 0.1652], ["Y", 0.3181, 0.5595, 0.6038], ["O", 0.0691, 0.4818, 0.6851], ["O", 0.5229, 0.5708, 0.3236], ["Si", 0.4399, 0.6532, 0.2416], ["Si", 0.4911, 0.7448, 0.0147], ["O", 0.2809, 0.1175, 0.2526], ["Si", 0.0372, 0.1335, 0.0551], ["Si", 0.0086, 0.3142, 0.3839], ["O", 0.7306, 0.9243, 0.4595], ["O", 0.6353, 0.5056, 0.5153], ["O", 0.8688, 0.4685, 0.0909], ["O", 0.9596, 0.3766, 0.8466], ["O", 0.5224, 0.6484, 0.9252], ["Si", 0.9655, 0.5717, 0.6486], ["O", 0.5962, 0.3682, 0.3465], ["O", 0.1444, 0.6652, 0.2055], ["Si", 0.7827, 0.6326, 0.8102], ["Si", 0.2308, 0.2554, 0.7087], ["O", 0.2837, 0.937, 0.68], ["O", 0.5611, 0.8042, 0.4021], ["O", 0.0838, 0.1939, 0.3912], ["O", 0.1763, 0.1608, 0.0458], ["Si", 0.4338, 0.7752, 0.4406], ["Si", 0.46, 0.537, 0.8725], ["O", 0.4375, 0.1999, 0.1261], ["Si", 0.3896, 0.3063, 0.5316], ["Si", 0.1054, 0.7124, 0.4825], ["O", 0.1456, 0.7852, 0.9817], ["O", 0.1723, 0.3241, 0.8063], ["O", 0.3753, 0.8914, 0.4846], ["O", 0.3855, 0.5703, 0.7641], ["O", 0.6476, 0.2245, 0.1886], ["O", 0.9122, 0.616, 0.7648], ["O", 0.3542, 0.5654, 0.1832], ["O", 0.4914, 0.1773, 0.3343], ["Si", 0.8054, 0.2091, 0.5044], ["Si", 0.1998, 0.07, 0.1534], ["O", 0.204, 0.036, 0.4931], ["O", 0.5178, 0.709, 0.1456], ["O", 0.3204, 0.3449, 0.644], ["O", 0.0112, 0.0295, 0.9729], ["O", 0.8438, 0.0832, 0.5542], ["Si", 0.2471, 0.8693, 0.9993], ["O", 0.9049, 0.2918, 0.4718], ["Si", 0.5693, 0.1788, 0.0861], ["Si", 0.7422, 0.9919, 0.5739], ["O", 0.6981, 0.609, 0.7024], ["Si", 0.7931, 0.8891, 0.8027], ["O", 0.9479, 0.3429, 0.2625], ["Si", 0.7313, 0.5853, 0.5725], ["O", 0.379, 0.4914, 0.9732], ["O", 0.7704, 0.7632, 0.8485], ["O", 0.7588, 0.3067, 0.8936], ["O", 0.1462, 0.2188, 0.6074], ["Si", 0.2579, 0.9208, 0.5481], ["O", 0.2998, 0.1432, 0.7586], ["O", 0.1019, 0.4564, 0.1459], ["Si", 0.3796, 0.2109, 0.2526], ["O", 0.7193, 0.1836, 0.3979], ["O", 0.7258, 0.2681, 0.5999], ["O", 0.755, 0.6662, 0.1039], ["O", 0.0597, 0.0747, 0.1804], ["Y", 0.4688, 0.419, 0.1149], ["O", 0.4227, 0.4324, 0.476], ["O", 0.7546, 0.8889, 0.0933], ["Si", 0.5478, 0.4739, 0.4174], ["O", 0.937, 0.7758, 0.1722], ["O", 0.0287, 0.7493, 0.3741], ["Si", 0.9692, 0.4572, 0.1854], ["O", 0.9136, 0.1576, 0.8176], ["O", 0.9242, 0.9267, 0.8045], ["O", 0.2801, 0.9574, 0.8976], ["Si", 0.6168, 0.2344, 0.3209], ["O", 0.3728, 0.7405, 0.321], ["O", 0.7507, 0.7837, 0.2912], ["Si", 0.6144, 0.2009, 0.6426], ["O", 0.6067, 0.0558, 0.0506]]}, "run_times": ["r²SCAN and HSE06 on the channel's crystal in our DFT code (8 atoms): 8 s on 16 vCPUs (Intel Xeon).", "melt, quench and vibrations of the glass with PET-MAD, 6 runs (115 atoms): 2,351 to 2,452 s each on 4 vCPUs (AMD EPYC).", "r²SCAN relaxation of the glass in our DFT code, 6 runs (115 atoms): 103 to 440 s each on 16 vCPUs (AMD EPYC).", "levels of the glass in our DFT code, once with HSE06 and twice with dielectric-dependent PBE0, 6 runs (115 atoms): 226 to 365 s each on 16 vCPUs (AMD EPYC).", "melt and quench of the insulator on the channel with PET-MAD, 10 runs (286 atoms): 726 to 3,423 s each on 16 vCPUs (AMD EPYC, Intel Xeon).", "r²SCAN relaxation of the stack in our DFT code, 10 runs (382 atoms): 170 to 627 s each on 16 vCPUs (AMD EPYC, Intel Xeon)."]}